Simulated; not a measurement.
{"formula": "CdSeO3", "space_group": "Pnma", "property": "effective masses", "method": {"name": "r²SCAN without spin–orbit coupling or phonons, as the bare bands' conductivity masses, averaged over each edge's carriers at 300 K", "program": "The DFT code and BoltzTraP2 26.3.1", "known_error": "We have no test on bands as narrow as its holes', whose masses depend strongly on the functional, and whose real carriers often hop as small polarons, while in our tests the electrons' masses of 12 semiconductors were 8% off HSE06's."}, "notes": ["A carrier's mass is the harmonic mean over directions.", "The distance to the next band is the least at one k-point, among the states within 0.1 eV of the edge.", "Coordinates of k are in the reciprocal axes of the conventional cell.", "The remaining notes are on the crystal's structure and ground state.", "The gap in r²SCAN is typically 20 to 30% too narrow, by our tests."], "values": {"electron_mass_mₑ": 0.87, "electron_masses_by_direction_mₑ": {"along c": 0.69, "along b": 0.93, "along a": 1.1}, "electron_density_of_states_mass_mₑ": 1.3, "effective_density_of_conduction_states_at_300_K_per_cm3": 3.8e+19, "conduction_bottom_at": "near k = (0.27, 0, 0)", "distance_to_the_next_conduction_band_eV": 0.55, "hole_mass_mₑ": 3.1, "hole_masses_by_direction_mₑ": {"along b": 2.3, "along a": 3.4, "along c": 4.1}, "hole_density_of_states_mass_mₑ": 5.0, "effective_density_of_valence_states_at_300_K_per_cm3": 2.8e+20, "valence_top_at": "zone-boundary point k = (0, 0.5, 0)", "distance_to_the_next_valence_band_eV": 0.0}, "structure": {"cell": {"a": 6.325, "b": 8.119, "c": 5.306}, "sites": [["Cd", "4a", 0, 0, 0], ["Se", "4c", 0.0293, 0.25, 0.4831], ["O", "4c", 0.0893, 0.25, 0.7971], ["O", "8d", 0.175, 0.0872, 0.3693]], "relaxed_in": "r²SCAN", "starting_structure": "a measured one from the Crystallography Open Database"}, "ground_state": {"method": "r²SCAN", "program": "dft", "energy_above_hull_meV_per_atom": 0, "magnetic_order": "none"}, "notes_on_the_results": {"notes": ["Two bands meet at the valence top."]}, "run_times": {"this_property": ["r²SCAN single point with band energies, 5 runs (20 atoms, 36 k-points): from 9 s (bands at 45 k-points) to 33 s (bands at 320 k-points) on 16 vCPUs (AMD EPYC), summing to 1.7 min.", "r²SCAN single point with band energies, 2 runs (20 atoms, 36 k-points): 10 s (bands at 2 k-points) and 13 s (bands at 16 k-points) on 4 vCPUs (AMD EPYC).", "BoltzTraP2, band interpolation and Boltzmann transport (20 atoms, 6 bands, 544 irreducible k-points): 18 s on 4 vCPUs (AMD EPYC).", "Together these used 30 vCPU-minutes."]}}